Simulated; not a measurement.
{"formula": "C12H21N2NaS", "space_group": "P-1", "property": "relaxed structure and formation energy", "method": {"name": "r²SCAN+rVV10", "program": "dft", "known_error": "On molecular and organic crystals with hydrogen in our tests, none with a Hubbard U, it put 14 formation energies 0.1 eV per atom below their measured enthalpies, and made volumes 5% too small, on average. Its competing phases and elements may have used any of our builds. Put on one zero, their energies agreed within 0.13 meV per atom in nine of ten, but about one magnetic run in fifty ended in another state."}, "notes": ["The hull is built from a list of measured and predicted phases of these elements, in the same method. Most of those were relaxed by a learned potential and then loosely by DFT, which in a few left the potential's cell as it was.", "The formation energy leaves out zero-point energy, which matters with so much hydrogen.", "An organic compound can lie far above the hull and still keep, since its bonds change only over high barriers.", "The groups are judged by their atoms' distances, and leave out bonds to metals.", "A label such as C1 counts that element's sites, in the structure's order.", "Our list of phases has no other structure of this formula, so none was compared.", "The gap in r²SCAN+rVV10 is typically 20 to 30% too narrow, by our tests."], "structure": {"cell": {"a": 5.891, "b": 10.936, "c": 11.636, "alpha": 62.13, "beta": 87.03, "gamma": 81.14}, "sites": [["Na", "2i", 0.2085, 0.1532, 0.4073], ["C", "2i", 0.0148, 0.1109, 0.8023], ["C", "2i", 0.0204, 0.8911, 0.3139], ["C", "2i", 0.0787, 0.5211, 0.6971], ["C", "2i", 0.169, 0.8552, 0.1327], ["C", "2i", 0.1754, 0.2178, 0.0876], ["C", "2i", 0.2359, 0.4093, 0.1206], ["C", "2i", 0.2416, 0.8589, 0.3703], ["C", "2i", 0.2565, 0.4448, 0.4256], ["C", "2i", 0.2977, 0.4606, 0.2139], ["C", "2i", 0.3892, 0.8239, 0.1862], ["C", "2i", 0.425, 0.8258, 0.3023], ["C", "2i", 0.4578, 0.7807, 0.8383], ["N", "2i", 0.1603, 0.4123, 0.3314], ["N", "2i", 0.2954, 0.2583, 0.1681], ["H", "2i", -0.0097, 0.2359, 0.0993], ["H", "2i", 0.0511, 0.4354, 0.1008], ["H", "2i", 0.0936, 0.4064, 0.7377], ["H", "2i", 0.1257, 0.077, 0.6403], ["H", "2i", 0.1572, 0.5447, 0.7658], ["H", "2i", 0.1406, 0.855, 0.0415], ["H", "2i", 0.1873, 0.0836, 0.8436], ["H", "2i", 0.1758, 0.5627, 0.608], ["H", "2i", 0.1593, 0.4034, 0.5149], ["H", "2i", 0.2277, 0.1071, 0.1167], ["H", "2i", 0.2124, 0.2788, -0.0165], ["H", "2i", 0.2484, 0.5585, 0.3887], ["H", "2i", 0.2778, 0.576, 0.1621], ["H", "2i", 0.3181, 0.4666, 0.0263], ["H", "2i", 0.3622, 0.7514, 0.7795], ["H", "2i", 0.3998, 0.73, 0.9397], ["H", "2i", 0.435, 0.395, 0.4478], ["H", "2i", 0.4025, 0.1995, 0.6574], ["H", "2i", 0.4184, 0.8939, 0.8005], ["H", "2i", 0.4778, 0.4229, 0.2454], ["H", "2i", 0.4648, 0.2029, 0.8629], ["S", "2i", 0.2879, 0.8598, 0.5177]], "relaxed_in": "r²SCAN+rVV10", "before_relaxation": {"source": "a measured one from the Crystallography Open Database", "space_group": "P-1", "cell": {"a": 5.944, "b": 11.2, "c": 11.899, "alpha": 62.58, "beta": 87.14, "gamma": 81.32}, "sites": [["Na", "2i", 0.2023, 0.1509, 0.41], ["C", "2i", 0.0071, 0.1143, 0.8034], ["C", "2i", 0.0259, 0.8895, 0.3087], ["C", "2i", 0.0746, 0.5295, 0.6973], ["C", "2i", 0.1739, 0.8503, 0.1357], ["C", "2i", 0.1784, 0.2152, 0.0937], ["C", "2i", 0.2412, 0.401, 0.126], ["C", "2i", 0.2423, 0.8584, 0.3648], ["C", "2i", 0.2568, 0.4405, 0.4205], ["C", "2i", 0.2984, 0.4522, 0.2166], ["C", "2i", 0.3888, 0.8187, 0.1888], ["C", "2i", 0.4231, 0.8223, 0.3015], ["C", "2i", 0.4648, 0.7903, 0.8244], ["N", "2i", 0.1616, 0.406, 0.3304], ["N", "2i", 0.2937, 0.2537, 0.1753], ["H", "2i", 0.0133, 0.2365, 0.0987], ["H", "2i", 0.0768, 0.4288, 0.1039], ["H", "2i", 0.0806, 0.4305, 0.7368], ["H", "2i", 0.1018, 0.0862, 0.6511], ["H", "2i", 0.1427, 0.5546, 0.7553], ["H", "2i", 0.1508, 0.8478, 0.0585], ["H", "2i", 0.1563, 0.0923, 0.8391], ["H", "2i", 0.1594, 0.5598, 0.6185], ["H", "2i", 0.1688, 0.408, 0.4982], ["H", "2i", 0.2196, 0.1174, 0.1218], ["H", "2i", 0.2251, 0.2657, 0.0061], ["H", "2i", 0.2499, 0.5393, 0.3833], ["H", "2i", 0.275, 0.5528, 0.1724], ["H", "2i", 0.3261, 0.4451, 0.0472], ["H", "2i", 0.3849, 0.7662, 0.7693], ["H", "2i", 0.4088, 0.7455, 0.9108], ["H", "2i", 0.4156, 0.3973, 0.4404], ["H", "2i", 0.4271, 0.2003, 0.6635], ["H", "2i", 0.437, 0.8891, 0.7929], ["H", "2i", 0.4613, 0.4212, 0.2418], ["H", "2i", 0.485, 0.2058, 0.8523], ["S", "2i", 0.2867, 0.8659, 0.5059]]}}, "values": {"formation_energy_eV_per_atom": -0.14, "energy_above_hull_meV_per_atom": 129, "cohesive_energy_eV_per_atom": 4.34, "band_gap_eV": 3.29, "gap_is_direct": false, "least_direct_gap_eV": 3.34, "density_g_per_cm3": 1.26, "volume_Å3_per_atom": 8.85, "magnetic_order": "none", "covalent_groups_of_non_metals_per_formula_unit": {"C6H5S": 1, "C6H16N2": 1}, "dimensions_of_bonding": 1, "is_polar": false, "nearest_neighbours_Å": {"C–H": 1.08, "C–C": 1.39, "C–N": 1.46, "C–S": 1.76, "Na–N": 2.52}, "neighbours": {"Na": "2 N at 2.52 Å (75° apart) and 3 S (1 at 2.81, 1 at 3.01 and 1 at 3.10 Å)", "C1, C2, C4, C10 and C11": "1 H at 1.08 to 1.09 Å and 2 C at 1.39 to 1.41 Å (C–C–C 119 to 122°)", "C3, C5, C8 and C12": "3 H at 1.09 to 1.11 Å and 1 N at 1.46 Å", "C6 and C9": "2 H at 1.09 to 1.11 Å (106 to 107° apart), 1 N at 1.46 Å and 1 C at 1.52 Å (N–C–C 113 to 115°)", "C7": "2 C at 1.41 Å (117° apart) and 1 S at 1.76 Å", "N1 and N2": "3 C at 1.46 Å and 1 Na at 2.52 Å", "H1, H2, H3, H4, H5, H6, H7, H8, H9, H10, H11, H12, H13, H14, H15, H16, H17, H18, H19, H20 and H21": "1 C at 1.08 to 1.11 Å", "S": "1 C at 1.76 Å and 3 Na (1 at 2.81, 1 at 3.01 and 1 at 3.10 Å)"}, "shortest_distances_of_other_pairs_Å": {"Na–C": 3.16}, "lowest_mixture_of_other_formulas": [{"formula": "CH4", "space_group": "I-43m", "share_of_atoms": 0.473, "formation_energy_eV_per_atom": -0.258, "structure_is_from": "the Materials Project"}, {"formula": "C", "share_of_atoms": 0.23}, {"formula": "(NH4)2S", "space_group": "Fm-3m", "share_of_atoms": 0.149, "formation_energy_eV_per_atom": -0.377, "structure_is_from": "OQMD"}, {"formula": "NH3", "space_group": "P2_13", "share_of_atoms": 0.108, "formation_energy_eV_per_atom": -0.365, "structure_is_from": "the Materials Project"}, {"formula": "Na2S", "space_group": "Fm-3m", "share_of_atoms": 0.041, "formation_energy_eV_per_atom": -1.271, "structure_is_from": "the Materials Project"}], "energy_above_that_mixture_meV_per_atom": 129}, "measured": ["Measured at 180 K: a = 5.944 Å, b = 11.200 Å, c = 11.899 Å, α = 62.58°, β = 87.14° and γ = 81.32° (Heigel et al., Acta Crystallographica C, 2001; COD 2011740). The relaxed volume is 5.8% smaller. In the measured cell, the relaxed fractional coordinates put every atom but H within 0.16 Å of its measured place, and every H within 0.32 Å. A measured place of H is often rough, above all where it was found with X-rays, which hardly see H and put it too near the atom that it is bonded to."], "notes_on_the_results": {"notes": ["DFT reaches this structure both by itself and after a learned potential has taken the relaxation's first steps. No distortion of lower symmetry was looked for, except any that an order of spins or orbitals brings, so the crystal may be unstable against one.", "Its volume ends 6% smaller than in the measured structure from which it began. The calculation leaves out thermal and zero-point expansion.", "Through its 2 N and 3 S, Na shares edges with 2 Na, and corners with 2 Na (Na–S–Na 149°). That count leaves out C.", "The strongest bonds, judged by their lengths, form chains, and the shortest contact between those is H–H at 2.16 Å. Between atoms other than H it is C–C at 3.60 Å.", "The formation energy is relative to bcc Na, graphite, N₂ molecules, H₂ molecules and orthorhombic S₈.", "No moments survive from a start with parallel spins.", "The band gap is indirect, from the zone-boundary point k = (0.5, 0.5, 0.5) to the zone-boundary point k = (0, 0, 0.5). The least direct gap lies at a point near k = (−0.21, 0.17, 0.28). Here k is in the reciprocal axes of the conventional cell."]}, "run_times": {"relaxation_and_ground_state": ["The learned potential PET-MAD, first guess at the structure, which DFT may not use (74 atoms): 42 s on 4 vCPUs (Intel Xeon).", "r²SCAN+rVV10 single point, 2 runs (74 atoms, 16 k-points, spin-polarised): 17 to 20 s each on 16 vCPUs (AMD EPYC).", "r²SCAN+rVV10 relaxation, 4 runs (74 atoms): from 10 s (12 k-points, 3 steps) to 40 s (16 k-points, 12 steps) on 16 vCPUs (AMD EPYC), summing to 1.7 min.", "r²SCAN+rVV10 single point with band energies, 3 runs (74 atoms, 16 k-points): from 13 s (bands at 15 k-points) to 36 s (bands at 82 k-points) on 16 vCPUs (AMD EPYC), summing to 70 s.", "Together these used 59 vCPU-minutes."]}}